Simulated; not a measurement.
{"formula": "MgAg4Zn3", "space_group": "Pmm2", "property": "Bader charges", "method": {"name": "r²SCAN, with Bader's analysis of the density", "program": "our DFT code", "known_error": "In our tests on over 100 crystals, our DFT code's and VASP's mean charges of an element differed by 0.01 e in the median, and by about 0.3 e at most, in perchlorates, where our DFT code's match a calculation with all the electrons."}, "notes": ["Sites are numbered by element in the order of the structure's list, and are given only where an element's atoms differ by 0.05 e or more.", "A Bader charge is not an oxidation state: in a salt it's usually smaller, and in an alloy it also counts how the atoms share the space.", "Our own script averages the atoms' charges, and gives any maximum of the density on a bond between two like atoms of a non-metal or metalloid to those atoms.", "Electrons between the atoms, as in an electride, count as an atom's unless the density has a maximum there."], "caution": "The crystal's structure or ground state is in some doubt; see the notes after the results.", "values": {"mean_charges_e": {"Mg": 1.51, "Ag": -0.45, "Zn": 0.09}, "charges_of_unlike_sites_e": {"Ag1": -0.32, "Ag2": -0.19, "Ag3": -0.44, "Ag4": -0.84, "Zn1": -0.1, "Zn2": 0.18, "Zn3": 0.2}, "mean_basin_volumes_Å3": {"Mg": 6.2, "Ag": 19.9, "Zn": 14.7}}, "structure": {"cell": {"a": 2.863, "b": 4.332, "c": 10.481}, "sites": [["Mg", "1a", 0, 0, 0], ["Ag", "1a", 0, 0, 0.2645], ["Ag", "1b", 0, 0.5, 0.5924], ["Ag", "1c", 0.5, 0, 0.753], ["Ag", "1d", 0.5, 0.5, 0.107], ["Zn", "1b", 0, 0.5, 0.8468], ["Zn", "1c", 0.5, 0, 0.4975], ["Zn", "1d", 0.5, 0.5, 0.361]], "relaxed_in": "r²SCAN", "starting_structure": "a calculated one from the Alexandria database"}, "ground_state": {"method": "r²SCAN", "program": "our DFT code", "energy_above_hull_meV_per_atom": 53, "magnetic_order": "none"}, "notes_on_the_results": {"notes": ["The remaining notes are on the crystal's structure and ground state.", "Another structure of this formula, one from Alexandria in space group P4/mmm, lies 41 meV per atom below the crystal."]}, "run_times": {"this_property": ["Our DFT code, r²SCAN single point with Bader charges (8 atoms, 648 k-points): 45 s on 4 vCPUs (Intel Xeon)."]}}